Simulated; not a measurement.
{"formula": "C19H20INO3", "space_group": "P1", "property": "band gap", "method": {"name": "HSE06, without phonons or spin–orbit coupling, but for the values that name the coupling", "program": "dft", "known_error": ""}, "notes": ["The change that spin–orbit coupling makes to the gap is from HSE06 made self-consistent with it.", "Coordinates of k are in the reciprocal axes of the conventional cell."], "values": {"band_gap_eV": 2.01, "gap_type": "direct", "valence_top_at": "zone-boundary point k = (0, 0, 0.5)", "conduction_bottom_at": "zone-boundary point k = (0, 0, 0.5)", "least_direct_gap_eV": 2.01, "band_gap_with_spin_orbit_eV": 2.01, "least_direct_gap_with_spin_orbit_eV": 2.01}, "structure": {"cell": {"a": 6.199, "b": 8.166, "c": 9.17, "alpha": 67.25, "beta": 89.15, "gamma": 86.97}, "sites": [["C", "1a", 0, 0, 0], ["C", "1a", 0.0142, 0.4808, 0.1515], ["C", "1a", 0.0537, 0.5128, 0.9905], ["C", "1a", 0.1136, 0.0787, 0.6866], ["C", "1a", 0.1535, 0.5524, 0.2294], ["C", "1a", 0.1835, 0.092, 0.9421], ["C", "1a", 0.2414, 0.1321, 0.783], ["C", "1a", 0.283, 0.6119, 0.7581], ["C", "1a", 0.3215, 0.6487, 0.1513], ["C", "1a", 0.3656, 0.6764, 0.9915], ["C", "1a", 0.4972, 0.2583, 0.5799], ["C", "1a", 0.5411, 0.7796, 0.9083], ["C", "1a", 0.6873, 0.8442, 0.9787], ["C", "1a", 0.7019, 0.3176, 0.1475], ["C", "1a", 0.7359, 0.3574, 0.9862], ["C", "1a", 0.8381, 0.3813, 0.228], ["C", "1a", 0.8706, 0.9442, 0.9049], ["C", "1a", 0.9081, 0.4541, 0.9078], ["C", "1a", 0.9308, 0.9849, 0.747], ["H", "1a", 0.1049, 0.9423, 0.374], ["H", "1a", 0.1184, 0.5351, 0.3506], ["H", "1a", 0.1598, 0.1058, 0.5653], ["H", "1a", 0.1832, 0.7179, 0.6711], ["H", "1a", 0.2502, 0.4849, 0.7531], ["H", "1a", 0.2671, 0.0968, 0.142], ["H", "1a", 0.3573, 0.9297, 0.3825], ["H", "1a", 0.3787, 0.3442, 0.4933], ["H", "1a", 0.4523, 0.6334, 0.7315], ["H", "1a", 0.4243, 0.7065, 0.211], ["H", "1a", 0.53, 0.1363, 0.5589], ["H", "1a", 0.558, 0.8082, 0.7834], ["H", "1a", 0.5677, 0.2391, 0.207], ["H", "1a", 0.6446, 0.3283, 0.5697], ["H", "1a", 0.6259, 0.3098, 0.9224], ["H", "1a", 0.6728, 0.819, 0.1036], ["H", "1a", 0.8139, 0.3568, 0.3518], ["H", "1a", 0.839, 0.9404, 0.6708], ["H", "1a", 0.9259, 0.4848, 0.7827], ["H", "1a", 0.9543, 0.969, 0.1222], ["O", "1a", 0.2327, 0.0121, 0.3394], ["O", "1a", 0.3134, 0.1451, 0.0298], ["O", "1a", 0.4244, 0.22, 0.7371], ["N", "1a", 0.2348, 0.6028, 0.9179], ["I", "1a", 0.7424, 0.769, 0.4478]], "relaxed_in": "r²SCAN+rVV10", "starting_structure": "a measured one from the Crystallography Open Database"}, "ground_state": {"method": "r²SCAN+rVV10", "program": "dft", "energy_above_hull_meV_per_atom": 180, "band_gap_eV": 1.47, "band_gap_with_spin_orbit_eV": 1.47, "magnetic_order": "none"}, "run_times": {"this_property": ["HSE06 single point with band energies (44 atoms, 45 k-points, bands at 7 k-points): 1.7 min on 32 vCPUs (Intel Xeon).", "HSE06 single point (44 atoms, 12 k-points): 32 s on 16 vCPUs (Intel Xeon).", "HSE06+SOC single point (44 atoms, 12 k-points): 86 s on 16 vCPUs (AMD EPYC).", "Together these used 86 vCPU-minutes."]}}